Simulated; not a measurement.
{"formula": "Zr6O", "space_group": "Pnma", "property": "Bader charges", "method": {"name": "r²SCAN, with Bader's analysis of the density", "program": "our DFT code", "known_error": "In our tests on over 100 crystals, our DFT code's and VASP's mean charges of an element differed by 0.01 e in the median, and by about 0.3 e at most, in perchlorates, where our DFT code's match a calculation with all the electrons."}, "notes": ["Sites are numbered by element in the order of the structure's list, and are given only where an element's atoms differ by 0.05 e or more.", "A Bader charge is not an oxidation state: in a salt it's usually smaller, and in an alloy it also counts how the atoms share the space.", "Our own script averages the atoms' charges, and gives any maximum of the density on a bond between two like atoms of a non-metal or metalloid to those atoms.", "Electrons between the atoms, as in an electride, count as an atom's unless the density has a maximum there."], "caution": "The crystal's structure or ground state is in some doubt; see the notes after the results.", "values": {"mean_charges_e": {"Zr": 0.25, "O": -1.51}, "charges_of_unlike_sites_e": {"Zr1": 0.43, "Zr2": 0.24, "Zr3": 0.32, "Zr4": 0.1}, "mean_basin_volumes_Å3": {"Zr": 22.2, "O": 10.3}}, "structure": {"cell": {"a": 10.424, "b": 9.696, "c": 5.68}, "sites": [["Zr", "4c", 0.0031, 0.25, 0.2388], ["Zr", "4c", 0.2576, 0.25, 0.9196], ["Zr", "8d", 0.0052, 0.0846, 0.7443], ["Zr", "8d", 0.2485, 0.5844, 0.93], ["O", "4c", 0.3745, 0.25, 0.5889]], "relaxed_in": "r²SCAN", "starting_structure": "a calculated one from the Alexandria database"}, "ground_state": {"method": "r²SCAN", "program": "our DFT code", "energy_above_hull_meV_per_atom": 47, "magnetic_order": "none"}, "notes_on_the_results": {"notes": ["The remaining notes are on the crystal's structure and ground state.", "The crystal lies 47 meV per atom above another structure of this formula, one built by analogy with a form of Ti₆O, in space group P-31c."]}, "run_times": {"this_property": ["Our DFT code, r²SCAN single point with Bader charges (28 atoms, 160 k-points): 52 s on 16 vCPUs (AMD EPYC)."]}}